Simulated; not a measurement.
{"property": "capture of carriers at a defect's level", "host": "β-Ga₂O₃", "formula": "Ga2O3", "space_group": "C2/m", "defect": "N on a site of O next to a vacancy of Ga", "symbol": "N_O–v_Ga", "level": "(-1/-2)", "lies_on": "site 1 of Ga's 2 kinds (4 O at a mean 1.84 Å in the crystal) and site 3 of O's 3 kinds (3 Ga at a mean 1.87 Å in the crystal)", "method": "Every value is calculated by DFT, and not measured, in our plane-wave PAW DFT code. Each is under its method's name: the screened hybrid HSE06; DD-r²SCAN, which is r²SCAN with a share of 1/ε∞ = 0.265 of unscreened exact exchange; the middle-range hybrid HISS; or plain r²SCAN, whose gap is too narrow. The cell has 170 sites, on r²SCAN's lattice, with one mean-value k-point and smooth cutoffs centred on 510 eV (HSE06 and HISS) and 540 eV (DD-r²SCAN and r²SCAN). Each charge's start came from a search of many sites, shapes and spins in r²SCAN and HSE06, on an earlier build. HSE06 relaxed those starts. To find two states that a downhill path joins, one charge's structure is then given the other charge and relaxed. Each method relaxed both states at those spins, and followed each along the line through the minima, with closed shells kept unpolarised. Lower electronic states were searched for at both minima's structures, and not at the other points. The points take a looser SCF tolerance than the default, which moved a test's energy by under 0.2 meV. Where the carrier leaves its orbital on the defect, the difference of the two curves is extended as a straight line. Levels have Kumagai and Oba's correction (Phys. Rev. B 89, 195205), and count from that method's own band edges. The ions beyond the cell are added, as a second vibration that a point charge displaces, to the relaxation energies, Huang–Rhys factors, light, barriers and cross-sections. Cross-sections follow Alkauskas, Yan and Van de Walle (Phys. Rev. B 90, 075202), on each method's anharmonic curves. All take HSE06's electron–phonon coupling with the bands within 26 meV of the edge, uncorrected for the cell's charge, and a point charge's Sommerfeld factor at HSE06's harmonic mean mass. That analysis is by our own code. There is no spin–orbit coupling, dispersion term, vibrational entropy or narrowing of the gap by vibrations.", "lab_check": {"result": "This kind missed most of the marks that were set before it was compared with measurements. Only its levels passed. The figures are HSE06's, mostly for Si, Ge and GaN, and no gate oxide or silicon nitride was checked.", "levels": "Passed in HSE06 and DD-r²SCAN, and missed in the other two. 55 of 57 were found, and missed by 0.13 eV on average (10% of the gap), and by up to 0.67. DD-r²SCAN's missed by 0.13, HISS's by 0.18 and r²SCAN's by 0.28. Differences within a host missed by 0.14 eV, which is 90% of their mean size, though those over 0.2 eV had the right sign in 93% of pairs. The only three in oxides (Ga₂O₃ and ZnO) were all about 0.4 eV too shallow (34 to 71% of their depth). HSE06's gaps of GaN and AlN are 8% too narrow, and the other hybrids' 5 to 16% too wide. Oxides' gaps may be further off.", "relaxation_energies": "Missed. 20 were too large by 0.17 eV on average (53% of the measured mean), as an offset and not a factor, and the other hybrids' were larger still. In GaN about 0.07 eV of that comes from how the measured ones are defined. Changes within a host were good to 28%, and those over 0.1 eV had the right sign in 96% of pairs. Ten phonon energies were 37% too low, largely as they leave out the ions beyond the cell.", "light": "Missed. All 16 energies were too low, by 0.45 eV on average (17%; DD-r²SCAN's missed by 12% and HISS's by 11%) and by up to 1.3 in ZnO, though changes over 0.2 eV within a host all had the right sign. Ten widths in GaN were within 11% on average, but their order was unreliable.", "cross_sections": "Missed badly. 30 of 44 got a value. The 16 that release under three times their relaxation energy were off by a median factor of 10, and by up to 10⁵. The other 14 were off by a median factor of about 6,000, and by up to 10¹⁰ or more, nearly all too low, as were all 7 at attractive centres.", "barriers": "Missed. The cross-sections' own had a value for only 11, which missed by 0.02 eV on average, or as much as their size. Of the 16 classical barriers on the curves, 8 were under 0.1 eV, and the rest were 0.12 to 2.3 eV. So a high barrier or a small cross-section here doesn't show that the real capture is slow."}, "known_error": "A random sample, of 69 levels of 25 defects, was repeated in HSE06 in a cell about twice as large, at one k-point. In gaps over 2 eV the levels moved by 0.3% of the gap on average, the relaxation energies by 1.5% of their mean and the barriers by 5% of theirs. In narrower gaps those were 1.3%, 7% and 27%, the last mostly in a few cases. Cross-sections typically moved under twofold, but at worst by over 10⁵ (in Ge). By the later, fuller set of those repeats, about one in nine distances between the minima, and one in seven Huang–Rhys factors, moved by 10% or more. Searching 26 crossings in all coordinates changed their barriers by about 20% of their mean, and lowered 5 by over 0.1 eV. In a small cell, VASP's HSE06 repeated 172 sums of the two relaxation energies to 0.3% of their mean in the wider gaps, and to 0.5% in the narrower. In one more it ended in another electronic state, and was 55% higher. A barrier that rests on an extended curve is rough. Searching 61 defects again, with three times the random moves, found a lower state at 7 of their 183 stable charges (4%).", "definitions": "Q is the mass-weighted distance along the straight line from the higher charge's minimum (x = 0) to the lower's (x = 1). A charge's relaxation energy is its energy at the other's structure above its own minimum. Its phonon energy is from the cell's curvature along Q about that minimum, and its Huang–Rhys factor counts the phonons in its relaxation. A barrier on the curves is the least classical energy at which the two states meet, with the carrier at its band's edge. Tunnelling or a crossing off the line can make a real activation energy far lower, and a repulsive centre's field adds to it. Marcus's is (released − λ)²/4λ, for the mean relaxation energy λ, where the two are within twofold. A capture is inverted if it releases more than the final charge's relaxation energy. Light's energies are vertical ones, between the level and that band's edge. They're given where they lie in the gap and both charges keep the carrier on the defect, and don't show that it glows. A width is at half height, for a Gaussian. It takes one vibration along the line for all those in the cell, and so is narrower than they would give wherever soft and stiff ones both take part. A cross-section is for direct capture by many phonons alone, into one final structure, and is the coefficient over √(3kT/m), with the density-of-states mass. It leaves out capture through excited or hydrogen-like states, other vibrations, Auger capture and light, so a real one can be far larger. The carrier is taken to be in its band, though many oxides trap holes by themselves. A host's atom between the sites, with an empty site beside it, has sometimes just swung aside by about 1 Å, with its bonds whole. A small v is a vacancy.", "notes_with_values_in_HSE06_unless_they_name_another_method": ["In this host HSE06 traps a hole with no defect, about 0.24 eV from its band's edge. So a defect binds one only by as much as its level is deeper than that.", "Some of these results are doubtful; see the notes after them."], "band_gap_eV": {"HSE06": 4.21, "DD-r²SCAN": 5.54, "HISS": 5.39, "r²SCAN": 3.02}, "level_above_valence_band_eV": {"HSE06": 2.24, "DD-r²SCAN": 3.05, "HISS": 2.97, "r²SCAN": 1.36}, "distance_between_the_minima_u½Å": {"HSE06": 3.58, "DD-r²SCAN": 3.61, "HISS": 3.74, "r²SCAN": 3.39}, "longest_move_of_an_atom_Å": {"HSE06": 0.27, "DD-r²SCAN": 0.27, "HISS": 0.28, "r²SCAN": 0.26}, "part_of_each_relaxation_energy_from_ions_beyond_the_cell_eV": 0.3, "states": [{"charge": -1, "net_spin_μB": 1, "structure_in_HSE06": "One Ga lies between the sites, with 5 O at 1.85 to 2.22 Å and 1 N at 2.38 Å. One N lies 0.83 Å from a 3-fold site of O, with 1 O at 1.38 Å and 2 Ga at 1.93 to 2.05 Å. A 4-fold site of Ga is empty, 1.97 Å from the Ga and 2.30 Å from the N. A 4-fold site of Ga is empty, 1.74 Å from the Ga and 3.04 Å from the N. The two empty sites are 3.62 Å apart. Those two atoms are 2.38 Å apart.", "relaxation_is_a_rough_one_from_an_extended_curve_in": "r²SCAN", "relaxation_energy_eV": {"HSE06": 1.47, "DD-r²SCAN": 1.66, "HISS": 1.75, "r²SCAN": 1.13}, "phonon_energy_meV": {"HSE06": 29, "DD-r²SCAN": 31, "HISS": 30, "r²SCAN": 29}, "Huang_Rhys_factor": {"HSE06": 44.0, "DD-r²SCAN": 48.0, "HISS": 52.0, "r²SCAN": 33.0}}, {"charge": -2, "net_spin_μB": 0, "structure_in_HSE06": "One Ga lies between the sites, with 5 O at 1.88 to 2.20 Å and 1 N at 1.98 Å. One N lies 0.75 Å from a 3-fold site of O, with 1 O at 1.54 Å and 3 Ga at 1.90 to 2.01 Å. A 4-fold site of Ga is empty, 1.71 Å from the Ga and 2.09 Å from the N. A 4-fold site of Ga is empty, 1.96 Å from the Ga and 2.93 Å from the N. The two empty sites are 3.62 Å apart. Those two atoms are 1.98 Å apart.", "relaxation_energy_eV": {"HSE06": 1.79, "DD-r²SCAN": 1.87, "HISS": 1.9, "r²SCAN": 1.65}, "phonon_energy_meV": {"HSE06": 35, "DD-r²SCAN": 36, "HISS": 36, "r²SCAN": 35}, "Huang_Rhys_factor": {"HSE06": 46.0, "DD-r²SCAN": 47.0, "HISS": 49.0, "r²SCAN": 43.0}}], "electron_capture": {"reaction": "N_O–v_Ga(-1) + e⁻ → N_O–v_Ga(-2)", "centre": "repulsive", "energy_released_eV": {"HSE06": 1.97, "DD-r²SCAN": 2.49, "HISS": 2.42, "r²SCAN": 1.67}, "barrier_on_the_curves_eV": {"HSE06": 0.01, "DD-r²SCAN": 0.06, "HISS": 0.04, "r²SCAN": 0.0}, "Marcus's_barrier_eV": {"HSE06": 0.02, "DD-r²SCAN": 0.07, "HISS": 0.05, "r²SCAN": 0.01}, "emitted_light_eV": {"HSE06": 0.19, "DD-r²SCAN": 0.62, "HISS": 0.52}, "absorbed_light_that_frees_the_carrier_eV": {"HSE06": 3.44, "DD-r²SCAN": 4.15, "HISS": 4.18}, "direct_multiphonon_cross_section_at_300_K_cm²": {"HSE06": 3.6e-17, "DD-r²SCAN": 8.2e-18, "HISS": 1.4e-17, "r²SCAN": 3.6e-17}, "its_range_among_the_hybrids_in_decades": 0.6, "in_HSE06": {"coupling_eV_per_u½Å": 0.011, "coupling_taken_at": "N_O–v_Ga(-2)", "Sommerfeld_factor_at_300_K": 0.029, "coefficient_at_300_K_cm³_per_s": 8.2e-10, "cross_section_cm²": {"150 K": 1.5e-17, "450 K": 5e-17}, "its_activation_energy_near_300_K_eV": 0.03}}, "hole_capture": {"reaction": "N_O–v_Ga(-2) + h⁺ → N_O–v_Ga(-1)", "centre": "attractive", "energy_released_eV": {"HSE06": 2.24, "DD-r²SCAN": 3.05, "HISS": 2.97, "r²SCAN": 1.36}, "barrier_rests_on_an_extended_curve_in": "HSE06, DD-r²SCAN, HISS and r²SCAN", "barrier_on_the_curves_eV": {"HISS": "0.3 to 0.5, by where the extension begins", "r²SCAN": 0.02}, "Marcus's_barrier_eV": {"HSE06": 0.06, "DD-r²SCAN": 0.24, "HISS": 0.18, "r²SCAN": 0.0}, "emitted_light_eV": {"HSE06": 0.77, "DD-r²SCAN": 1.4, "HISS": 1.21}, "its_width_at_0_K_eV": {"HSE06": 0.49, "DD-r²SCAN": 0.53, "HISS": 0.55}, "absorbed_light_that_frees_the_carrier_eV": {"HSE06": 4.02, "DD-r²SCAN": 4.92, "HISS": 4.87, "r²SCAN": 3.01}, "doubts_on_the_cross_section": "With the coupling at N_O–v_Ga(-2) instead, HSE06 gives 7.4e-16 cm². A value over 1.1e-14 cm² passes what s-wave scattering allows at 300 K, so it only shows that the capture is very fast.", "direct_multiphonon_cross_section_at_300_K_cm²": {"HSE06": 2.5e-14, "DD-r²SCAN": 3.2e-17, "r²SCAN": 1.1e-12}, "its_range_among_the_hybrids_in_decades": 2.9, "in_HSE06": {"coupling_eV_per_u½Å": 0.023, "coupling_taken_at": "N_O–v_Ga(-1)", "Sommerfeld_factor_at_300_K": 56.0, "coefficient_at_300_K_cm³_per_s": 1.5e-07, "cross_section_cm²": {"150 K": 2.4e-14, "450 K": 3.5e-14}, "its_activation_energy_near_300_K_eV": 0.01}}, "agreement_between_methods": {"the_level_lies": {"in the gap's upper half": "HSE06, DD-r²SCAN and HISS", "in the gap's lower half": "r²SCAN"}, "the_lower_barrier_on_the_curves_is": {"the electron's": "HSE06 and DD-r²SCAN", "neither, within 0.05 eV or both too high": "r²SCAN"}, "the_electron's_capture_is": {"inverted": "HSE06, DD-r²SCAN, HISS and r²SCAN"}, "the_hole's_capture_is": {"inverted": "HSE06, DD-r²SCAN, HISS and r²SCAN"}, "range_of_λ_among_the_hybrids_as_percent_of_its_mean": 11}, "atoms_in_HSE06": {"orbital_that_takes_the_carrier": "By Löwdin's projections at x = 0.5 and one k-point, which can make like atoms differ, it has 63% on N1 (mostly p) and 11% on O1 (mostly p), and 1% on the half of the atoms that is furthest from the defect.", "bonds_and_near_distances_that_change_most_Å_from_-1_to_-2": ["Ga1–N1 2.384 → 1.983", "O5–N1 3.428 → 3.248", "Ga4–O1 2.271 → 2.115", "O1–N1 1.380 → 1.536", "O2–O1 3.445 → 3.291", "O6–N1 3.756 → 3.613", "Ga1–O3 1.858 → 1.951", "Ga3–O9 2.077 → 2.167", "O2–Ga1 1.846 → 1.936"], "shortest_distances_between_a_vacancy's_neighbours_Å": ["O–O 2.72 → 2.83 (2.95 in the perfect crystal)", "O–N 2.81 → 2.74 (2.95 in the perfect crystal)", "O–O 2.98 → 2.87 (2.95 in the perfect crystal)", "O–O 2.91 → 3.03 (2.95 in the perfect crystal)", "O–O 3.13 → 3.19 (2.96 in the perfect crystal)", "O–O 3.18 → 3.15 (2.96 in the perfect crystal)"], "columns": "atom | place at x = 0, in Å from the defect's middle | move to x = 1, in Å | moments at x = 0 and 1, in μB | Bader charges likewise", "nearest_atoms": ["Ga1 | 0.09 -0.75 -0.24 | -0.17 0.12 0.18 | 0.03 0.00 | 1.99 2.00", "N1 | -0.08 1.48 0.59 | -0.06 -0.23 -0.01 | 0.66 0.00 | -0.49 -0.94", "O1 | 0.21 1.40 -0.76 | -0.02 -0.02 -0.16 | 0.15 0.00 | -0.86 -0.95", "O2 | 0.33 -1.92 -1.64 | -0.05 0.07 0.12 | 0.00 0.00 | -1.33 -1.33", "O3 | 1.77 -0.43 0.50 | 0.02 -0.05 -0.01 | 0.01 0.00 | -1.31 -1.33", "O4 | -1.63 -0.35 -0.88 | -0.16 -0.04 -0.01 | 0.02 0.00 | -1.30 -1.32", "O5 | -0.29 -1.89 1.21 | -0.03 -0.03 0.07 | 0.00 0.00 | -1.33 -1.34", "Ga2 | -1.54 2.71 0.89 | 0.11 -0.11 0.01 | 0.02 0.00 | 1.93 1.91", "O6 | -2.82 -0.36 2.39 | 0.00 -0.01 0.00 | 0.00 0.00 | -1.32 -1.32", "O7 | 2.81 -0.37 -2.75 | 0.01 0.00 0.00 | 0.00 0.00 | -1.32 -1.31", "Ga3 | 1.66 1.13 1.61 | -0.03 0.01 -0.11 | 0.01 0.00 | 1.99 1.97", "O8 | 2.12 2.75 0.52 | 0.01 0.01 -0.05 | 0.03 0.00 | -1.32 -1.34", "Ga4 | -1.71 1.18 -1.96 | 0.05 -0.01 0.04 | 0.00 0.00 | 2.01 2.01", "O9 | 1.38 -0.34 3.05 | 0.00 -0.02 0.01 | 0.00 0.00 | -1.35 -1.35"]}, "curves_in_HSE06": {"columns": "x | Q in u½Å | the cell's energy in eV above its own minimum, of N_O–v_Ga(-1) | of N_O–v_Ga(-2). Brackets mark a point that the curve leaves out, as one charge's electrons are changing their state there or before it, and a dash one that wasn't obtained.", "points": ["-1.38 | -4.93 | 2.591 | (6.319)", "-1.01 | -3.62 | 1.398 | (4.953)", "-0.67 | -2.38 | 0.603 | 3.680", "-0.33 | -1.18 | 0.146 | 2.479", "0.00 | 0.00 | 0.000 | 1.489", "0.25 | 0.89 | 0.082 | 0.880", "0.50 | 1.79 | 0.319 | 0.413", "0.75 | 2.68 | 0.695 | 0.110", "1.00 | 3.58 | 1.173 | 0.000", "1.29 | 4.60 | (1.637) | 0.170", "1.53 | 5.47 | – | 0.633", "1.76 | 6.30 | – | 1.439", "1.99 | 7.10 | – | 2.649"]}, "host_crystal": {"primitive_cell_Å": ["0.0000 3.0398 0.0000", "-1.3888 0.0000 5.6410", "6.1283 -1.5199 0.0022"], "supercell_matrix": [[-2, -2, -1], [-4, 1, 0], [1, -1, -2]], "nearest_image_Å": 12.6, "means_over_directions_in_r²SCAN": {"optical_permittivity": 3.78, "static_permittivity": 11.0, "mean_longitudinal_optical_phonon_meV": 80}, "masses_of_one_band_and_valley_in_HSE06": {"electron": {"density_of_states": 0.27, "harmonic_mean": 0.27}, "hole": {"density_of_states": 3.7, "harmonic_mean": 3.6}}}, "notes_on_the_results": {"notes_with_values_in_HSE06_unless_they_name_another_method": ["This N_O–v_Ga(-1) lies 0.51 eV above the lowest that was found at that charge, and so is metastable. The level between the two charges' lowest states is at 2.75 eV from the valence band's edge.", "N_O–v_Ga(-1) is never the lowest charge (a negative U), by at least 0.28 eV: +1 and -3 are equal at 3.00 eV from the valence band's edge.", "N_O–v_Ga(-2) is never the lowest charge (a negative U), by at least 0.03 eV: +1 and -3 are equal at 3.00 eV from the valence band's edge.", "In HISS the range of the hole's barrier includes an extension from a point at which two orbitals seem to mix, which tends to be too high."]}, "run_times": ["HSE06 relaxation and search for lower electronic states in our DFT code, 4 runs (169 atoms): 20 to 41 s each on one H100.", "HSE06 in our DFT code: both charges' relaxations, the points of both curves, and the searches for lower electronic states (169 atoms): 223 s on one H100.", "HSE06 relaxation of the perfect supercell, and band edges in the primitive cell, in our DFT code (170 atoms): 19 s on one H200.", "HSE06 electron–phonon couplings with the band edges in our DFT code (169 atoms): 182 s on one H100.", "DD-r²SCAN in our DFT code: both charges' relaxations, the points of both curves, and the searches for lower electronic states (169 atoms): 252 s on one H100.", "DD-r²SCAN relaxation of the perfect supercell, and band edges in the primitive cell, in our DFT code (170 atoms): 17 s on one H200.", "HISS in our DFT code: both charges' relaxations, the points of both curves, and the searches for lower electronic states (169 atoms): 265 s on one H100.", "HISS relaxation of the perfect supercell, and band edges in the primitive cell, in our DFT code (170 atoms): 51 s on one H200.", "r²SCAN in our DFT code: both charges' relaxations, the points of both curves, and the searches for lower electronic states (169 atoms): 924 s on 32 vCPUs (AMD EPYC 9755).", "r²SCAN relaxation of the perfect supercell, and band edges in the primitive cell, in our DFT code (170 atoms): 20 s on 32 vCPUs (AMD EPYC)."]}